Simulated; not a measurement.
{"formula": "InN", "space_group": "P6_3mc", "property": "infrared spectrum", "method": {"name": "r²SCAN, from the harmonic vibrations at Γ and the Born charges", "program": "dft", "known_error": "In our tests of r²SCAN on 200 measured infrared and Raman lines of 41 crystals, half of the frequencies were within 1.6% and nine in ten within 7%, soft ones worst, but no intensity was compared with a measurement."}, "notes": ["By symmetry, the optical modes are 2E2, seen in Raman spectra alone; A1 + E1, seen in both Raman and infrared spectra; and 2B1, seen in neither.", "The lines are at their harmonic, transverse frequencies. Stability away from Γ wasn't calculated. Intensities are areas, averaged over directions and for a mole of the formula as it's written. A relative one has the largest as 100, and is null where symmetry forbids the line. Brackets give the direction of the field that is absorbed. Only the main shares of the kinetic energy are given. A line with no motion named may still stretch bonds."], "caution": "The crystal's structure or ground state is in some doubt; see the notes after the results.", "structure": {"cell": {"a": 3.548, "c": 5.722}, "sites": [["In", "2b", "1/3", "2/3", 0], ["N", "2b", "1/3", "2/3", 0.3794]], "relaxed_in": "r²SCAN", "starting_structure": "a measured one from the Crystallography Open Database"}, "values": {"infrared_active_lines": 2, "strongest_line_cm-1": null}, "ground_state": {"method": "r²SCAN", "program": "dft", "energy_above_hull_meV_per_atom": 0, "magnetic_order": "none"}, "notes_on_the_results": {"notes": ["In r²SCAN the gap is only 0.07 eV, which is too small for us to rely on the response to a field. So the spectrum's numbers are only as calculated, and none but the number of lines counts as a value.", "The measured lines, matched by symmetry and order, are as quoted by López-Apreza et al. (arXiv:0811.0380).", "The Born charges, as means over directions and each element's atoms, are 2.95 for In and −2.95 for N.", "The remaining notes are on the crystal's structure and ground state.", "In r²SCAN, a gap as narrow as this crystal's is often half the real one, or less."]}, "run_times": {"this_property": ["r²SCAN DFPT Γ-point phonons, permittivity and Born charges with their ground state (4 atoms, 847 k-points, 4,800-point k-mesh for the field's response in a reduced basis): 77 s on 16 vCPUs (Intel Xeon)."]}}